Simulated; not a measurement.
{"formula": "PdC10N2H8Cl4", "space_group": "P-1", "property": "effective masses", "method": {"name": "r²SCAN+rVV10 without spin–orbit coupling or phonons, as the bare bands' conductivity masses, averaged over each edge's carriers at 300 K", "program": "The DFT code and BoltzTraP2 26.3.1"}, "notes": ["A carrier's mass is the harmonic mean over directions.", "The distance to the next band is the least at one k-point, among the states within 0.1 eV of the edge.", "A density-of-states mass gives the effective density of states at 300 K, and can lie under the conductivity mass where a band isn't parabolic.", "Values are capped at 50 mₑ. A heavier mass is only rough, and the interpolation's noise can make it far too light.", "Coordinates of k are in the reciprocal axes of the conventional cell.", "The remaining notes are on the crystal's structure and ground state.", "In a crystal of molecules, the gap in r²SCAN+rVV10 was typically 35 to 45% narrower than by G₀W₀ in our tests."], "structure": {"cell": {"a": 3.805, "b": 7.792, "c": 11.361, "alpha": 107.31, "beta": 91.93, "gamma": 98.23}, "sites": [["N", "2i", 0.0406, 0.0964, 0.8542], ["H", "2i", 0.013, 0.5202, 0.2181], ["H", "2i", 0.128, 0.6634, 0.0514], ["H", "2i", 0.2028, 0.8616, 0.7469], ["H", "2i", 0.3257, 0.9806, 0.5701], ["Pd", "1a", 0, 0, 0], ["C", "2i", 0.0236, 0.7352, 0.1365], ["C", "2i", 0.0394, 0.3429, 0.7701], ["C", "2i", 0.1575, 0.9967, 0.7497], ["C", "2i", 0.1731, 0.2414, 0.6641], ["C", "2i", 0.2269, 0.0648, 0.652], ["Cl", "2i", 0.2781, 0.3362, 0.5479], ["Cl", "2i", 0.3603, 0.2641, 0.1209]], "relaxed_in": "r²SCAN+rVV10", "starting_structure": "a measured one from the Crystallography Open Database"}, "values": {"electron_mass_mₑ": 10, "electron_masses_by_direction_mₑ": {"at 25° from [1−10]": 7.0, "at 19° from [110]": 9.6, "at 13° from the normal to the ab plane": 26}, "electron_density_of_states_mass_mₑ": 7.4, "effective_density_of_conduction_states_at_300_K_per_cm3": 5.1e+20, "conduction_bottom_at": "zone-boundary point k = (0.5, −0.5, 0.5)", "distance_to_the_next_conduction_band_eV": 0.2, "hole_mass_mₑ": 4.5, "hole_masses_by_direction_mₑ": {"at 3° from a": 1.6, "at 11° from b": 15, "normal to the ab plane": "over 50"}, "hole_density_of_states_mass_mₑ": 5.9, "effective_density_of_valence_states_at_300_K_per_cm3": 3.6e+20, "valence_top_at": "zone-boundary point k = (0.5, −0.5, 0.5)", "distance_to_the_next_valence_band_eV": 0.38}, "ground_state": {"method": "r²SCAN+rVV10", "program": "dft", "energy_above_hull_meV_per_atom": 279, "magnetic_order": "none"}, "notes_on_the_results": {"notes": ["Holes, whose edge lies at the zone-boundary point k = (0.5, −0.5, 0.5): 1.65 mₑ at 3° from a, 14.9 at 11° from b and 3100 normal to the ab plane, with a harmonic mean of 4.45. Their density-of-states mass, with all bands and valleys, is 5.86 mₑ. At the edge's own wavevector, the next band lies 0.49 eV lower. Among the states within 0.1 eV of the edge, that vertical distance falls to about 0.38 eV."], "on_the_method": {"known_error": "We have no test on crystals of molecules or on bands as narrow as its electrons' and holes', whose masses depend strongly on the functional, and whose real carriers often hop as small polarons."}}, "run_times": {"this_property": ["r²SCAN+rVV10 single point with band energies, 5 runs (25 atoms, 36 k-points): from 3 s (bands at 1 k-point) to 19 s (bands at 320 k-points) on 16 vCPUs, summing to 57 s.", "BoltzTraP2, band interpolation and Boltzmann transport (25 atoms, 4 bands, 344 irreducible k-points): 3 s on 4 vCPUs (AMD EPYC).", "Together these used 15 vCPU-minutes."]}}